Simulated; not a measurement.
{"series": "Exchange of X in Ta(NtBu)X3 with H2, in the gas", "what_changes": "the ligand X", "about": "These values are gathered from the members' own records, and the series may have further members that aren't given here. A pair of members is compared in the methods that have both. The methods disagree on it if two put it in opposite orders, each by more than any stated margin, and it's otherwise too close to tell if one is within that margin. Signs are counted likewise. A percentage is null where the mean size is within the margin. Agreement between methods doesn't show that they're right.", "quantities": [{"quantity": "the reaction's enthalpy at 298 K, in kJ/mol", "methods_and_checks": ["Single points, in Gaussian bases, on PBE0-D3(BJ) structures, with shared vibrational and spin–orbit terms. CCSD(T) is in a triple-zeta basis, with MP2's correction to quadruple zeta. A member may never have been made. The check that follows covers only the members that are marked as within it. On 30 measured exchange enthalpies (nearly all the mean, per ligand, of replacing all of a centre's halides, methyls or hydrides with HF or water), ωB97M-V is off by a mean of 5 kJ/mol (11%), and passes the marks that were set beforehand."], "members": [{"member": "Ta(NtBu)(NMe2)3 (X = NMe2, dimethylamido)", "ωB97M-V": 79.7, "PBE0-D3(BJ)": 79.3, "r²SCAN-D4": 88.2, "ωB97M(2)": 84.0, "CCSD(T)": 87.2}, {"member": "Ta(NtBu)(NEtMe)3 (X = NEtMe, ethylmethylamido)", "ωB97M-V": 78.1, "PBE0-D3(BJ)": 76.8, "r²SCAN-D4": 84.7, "ωB97M(2)": 82.5}, {"member": "Ta(NtBu)(NEt2)3 (X = NEt2, diethylamido)", "ωB97M-V": 76.7, "PBE0-D3(BJ)": 76.4, "r²SCAN-D4": 81.2, "ωB97M(2)": 81.1}], "agreement": {"margin": 4.0, "all methods": {"on_each_member's_sign": {"agree": 3, "disagree": 0}, "on_each_pair's_order": {"agree": 0, "disagree": 0, "too_close_to_tell": 3}}, "PBE0-D3(BJ) against ωB97M-V": {"on_each_member's_sign": {"agree": 3, "disagree": 0}, "on_each_pair's_order": {"agree": 0, "disagree": 0, "too_close_to_tell": 3}, "mean_difference": -0.667, "mean_absolute_difference_as_percent_of_the_mean_size": 0.9, "mean_absolute_difference_in_changes_between_members_as_percent_of_their_mean_size": null}, "r²SCAN-D4 against ωB97M-V": {"on_each_member's_sign": {"agree": 3, "disagree": 0}, "on_each_pair's_order": {"agree": 0, "disagree": 0, "too_close_to_tell": 3}, "mean_difference": 6.53, "mean_absolute_difference_as_percent_of_the_mean_size": 8.4, "mean_absolute_difference_in_changes_between_members_as_percent_of_their_mean_size": null}, "ωB97M(2) against ωB97M-V": {"on_each_member's_sign": {"agree": 3, "disagree": 0}, "on_each_pair's_order": {"agree": 0, "disagree": 0, "too_close_to_tell": 3}, "mean_difference": 4.37, "mean_absolute_difference_as_percent_of_the_mean_size": 5.6, "mean_absolute_difference_in_changes_between_members_as_percent_of_their_mean_size": null}}}, {"quantity": "the saddle point's enthalpy over the separate reactants at 298 K, in kJ/mol", "methods_and_checks": ["Single points, in Gaussian bases, on PBE0-D3(BJ) structures, with shared vibrational and spin–orbit terms. CCSD(T) is in a triple-zeta basis, with MP2's correction to quadruple zeta. A member may never have been made. The check that follows covers only the members that are marked as within it. A check on 9 measured activation energies (of β-hydride elimination from alkyls of B, Al and Ga, and of the decay of SiH4, Si2H6 and GeH4) missed its marks, as only 5 gave a saddle in PBE0. With ωB97M-V added for such saddles, 9 of the same cases give one, and ωB97M-V is off by a mean of 10 kJ/mol (6.3%), and most on Si2H6, whose saddle lies under its products. Its changes between like molecules are 83% off, and too few are clear for a verdict. Any complex of the two reactants isn't calculated here. Where a Lewis acid meets a base such as NH3 or H2O, the barrier from their complex can be higher by 100 kJ/mol or more."], "members": [{"member": "Ta(NtBu)(NMe2)3 (X = NMe2, dimethylamido)", "ωB97M-V": 109.3, "PBE0-D3(BJ)": 95.4, "r²SCAN-D4": 97.2, "ωB97M(2)": 106.0, "CCSD(T)": 108.1}, {"member": "Ta(NtBu)(NEtMe)3 (X = NEtMe, ethylmethylamido)", "ωB97M-V": 104.9, "PBE0-D3(BJ)": 91.3, "r²SCAN-D4": 93.6, "ωB97M(2)": 102.2}, {"member": "Ta(NtBu)(NEt2)3 (X = NEt2, diethylamido)", "ωB97M-V": 110.8, "PBE0-D3(BJ)": 98.3, "r²SCAN-D4": 100.0, "ωB97M(2)": 107.4}], "agreement": {"margin": 4.0, "all methods": {"on_each_member's_sign": {"agree": 3, "disagree": 0}, "on_each_pair's_order": {"agree": 1, "disagree": 0, "too_close_to_tell": 2}}, "PBE0-D3(BJ) against ωB97M-V": {"on_each_member's_sign": {"agree": 3, "disagree": 0}, "on_each_pair's_order": {"agree": 2, "disagree": 0, "too_close_to_tell": 1}, "mean_difference": -13.3, "mean_absolute_difference_as_percent_of_the_mean_size": 12.3, "mean_absolute_difference_in_changes_between_members_as_percent_of_their_mean_size": null}, "r²SCAN-D4 against ωB97M-V": {"on_each_member's_sign": {"agree": 3, "disagree": 0}, "on_each_pair's_order": {"agree": 1, "disagree": 0, "too_close_to_tell": 2}, "mean_difference": -11.4, "mean_absolute_difference_as_percent_of_the_mean_size": 10.5, "mean_absolute_difference_in_changes_between_members_as_percent_of_their_mean_size": null}, "ωB97M(2) against ωB97M-V": {"on_each_member's_sign": {"agree": 3, "disagree": 0}, "on_each_pair's_order": {"agree": 1, "disagree": 0, "too_close_to_tell": 2}, "mean_difference": -3.13, "mean_absolute_difference_as_percent_of_the_mean_size": 2.9, "mean_absolute_difference_in_changes_between_members_as_percent_of_their_mean_size": null}}}]}